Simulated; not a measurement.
{"formula": "Ba4SrNb3O12", "space_group": "Im-3m", "property": "orbital make-up of the electronic states", "method": {"name": "r²SCAN, with Löwdin's projections of the states", "program": "our DFT code", "known_error": "In our tests on 61 crystals, our DFT code and VASP agreed within 0.05 eV on a centre and 1 point on a share nine times in ten, but another choice of orbitals often changes a share by 10 to 60% of itself, and typically moves a centre by 0.1 eV, or by 0.3 for an early metal's d and 0.7 for a metal's p."}, "notes": ["Our DFT code projects the states on free atoms' orbitals, made orthogonal by Löwdin's method, and our own script averages over energy, so counts and shares are approximate.", "A shell's centre is the mean energy of the middle 80% of its filled states, over all its element's atoms, and its marks are the means around their 10% and 90% points. Its count includes its share of the bonds, so a formally empty shell has one too.", "What a shell has below the lowest energy that is counted, as in the 2s bands of N, O and F, is left out, so its count can be short.", "Energies are from the Fermi level, and states are counted down to −12 eV, or −17 for Ba 5p. A shell may have gaps between its marks, so its centre is a mean and needn't be a level. Weight in a distant band can pull a mark far out, and the centre too.", "Densities of states are of both spins, and are converged to about 5%, except beside narrow peaks and in dips. Those at the Fermi level are averaged over about 0.1 eV, so beside a steep edge they take in its tail.", "The rest of the states lies in shells that aren't named, such as most elements' outer s, or in no orbital, as between the atoms. Most metals' empty p shells aren't projected on, so their neighbours' counts and shares take in part of that weight.", "The empty d shells of Ba and Sr are projected on for the shares, and not for the counts.", "The d shells of Ba and Sr are wide enough to take in part of the neighbours' states, so their weight at the Fermi level can be too high.", "These states are calculated without spin–orbit coupling, which would split Ba 5p.", "The remaining notes are on the crystal's structure and ground state.", "Without a U, r²SCAN can turn an insulating oxide or halide with moments into a metal.", "r²SCAN can give a metal moments that are too large, or that the real one lacks, and can choose the wrong order."], "caution": "The crystal's structure or ground state is in some doubt; see the notes after the results.", "structure": {"cell": {"a": 8.433}, "sites": [["Ba", "8c", 0.25, 0.25, 0.25], ["Sr", "2a", 0, 0, 0], ["Nb", "6b", 0, 0.5, 0.5], ["O", "12d", 0.25, 0, 0.5], ["O", "12e", 0.2742, 0, 0]], "relaxed_in": "r²SCAN", "starting_structure": "a calculated one from the Alexandria database"}, "values": {"filled_shells": {"Ba 5p": {"electrons_per_atom": 5.9, "centre_eV": -14.09, "lower_mark_eV": -14.3, "upper_mark_eV": -13.5}, "Nb 4d": {"electrons_per_atom": 2.7, "centre_eV": -6.23, "lower_mark_eV": -7.4, "upper_mark_eV": -2.6}, "O 2p": {"electrons_per_atom": 5.0, "centre_eV": -5.05, "lower_mark_eV": -6.8, "upper_mark_eV": -3.7}}, "states_at_the_fermi_level_per_eV_per_atom": 0.26, "mean_states_per_eV_per_atom_in_ranges_from_the_fermi_level": {"−1.5 to 0 eV": 0.034, "−0.3 to 0 eV": 0.16, "0 to 0.3 eV": 0.42, "0 to 1.5 eV": 0.37}, "shares_at_the_fermi_level_percent": {"Nb 4d": 74, "O 2p": 18, "Ba 5d": 4, "Sr 4d": 2, "the rest": 2}, "states_at_the_fermi_level_per_eV_per_atom_of_its_element": {"Ba 5d": 0.053, "Sr 4d": 0.12, "Nb 4d": 1.3, "O 2p": 0.079}}, "ground_state": {"method": "r²SCAN", "program": "our DFT code", "energy_above_hull_meV_per_atom": 66, "magnetic_order": "ferromagnetic"}, "notes_on_the_results": {"notes": ["Within 1.5 eV of the Fermi level the density of states, per eV and atom and averaged over about 0.1 eV, is highest (0.94) at the upper end of that range. Unaveraged, it is under 0.002, as in a gap or a very light band, from about −3.28 to −0.38 eV.", "The remaining notes are on the crystal's structure and ground state.", "The ground state's Fermi level lies about 0.4 eV above a gap of about 2.9 eV, with 1 electron between them for every 20 atoms. A functional without exact exchange, or a high symmetry, can spread out a carrier that the real crystal traps."]}, "run_times": {"this_property": ["Our DFT code, r²SCAN single point with density of states, 2 runs (20 atoms, 6×6×6 k-mesh, 11×11×11 k-mesh for the density of states, spin-polarised): 33 s each on 16 vCPUs (AMD EPYC).", "Of these, the runs added for the analysis of the shells (methods run: r²SCAN) used 8.8 vCPU-minutes.", "Of these, the runs added for the analysis of the Fermi level (methods run: r²SCAN) used 8.8 vCPU-minutes.", "A calculation may also rest on runs that weren't added for it."]}}